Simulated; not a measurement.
{"material": "Mg on CdSe(000-1)", "family": "semiconductors under one contact", "design": {"semiconductor": "CdSe", "face": "(000-1)", "contact": "Mg"}, "name": "Mg on CdSe(000-1)", "semiconductor": "CdSe", "semiconductor_face": "(000-1)", "contact": "Mg", "contact_structure": "hcp", "contact_space_group": "P6_3/mmc", "spin": "none, so any magnetic order is left out", "terminating_element": null, "segregated_element": null, "method": "Periodic cells of alternating semiconductor and contact, each with two interfaces and its own orientation of the contact, which takes the strain. The learned potential PET-MAD chose each cell's endings and arrangement. Our DFT code then relaxed all but the semiconductor's middle in r²SCAN (PAW, 480 eV). A barrier joins r²SCAN's Fermi level to the bulk's HSE06 band edges through the electrostatic potential in that middle, with spin–orbit coupling in the valence edge. It is the named face's, and the interface energy is the mean of that face's and the opposite one's. The interface energy is against the bulk semiconductor and the strained contact, whose strain energy is the learned potential's, at the chemical potentials given, which are in the middle of any range that is left free, and against the pure element for any added atoms. That with no reservoir has each cell at the potentials that favour it least, of those that the two crystals allow. A relaxation has settled once its forces are under 0.12 eV/Å and the next step promises under 0.03 eV, or once they are under 0.35 eV/Å and two steps have gained under 0.03 eV.", "check_against_measurements": {"summary": "The calculated electron barriers were compared with 84 published values, for cleanly laid metals and a few silicides on 16 semiconductors, and their difference between two semiconductors under one contact was 0.42 eV off (root mean square), or 0.38 eV without two partly finished cases. Diamond, SiC, GaN and ZnO were then set aside, as their barriers had been 0.6 to 1.2 eV off in separate checks of changing the contact, and on the other eleven it was 0.30 eV off, against 0.58 eV for predicting none, with barriers that were 0.16 eV too low on average, and nearly 0.4 eV on ZnS, ZnTe and CdTe. The difference between two contacts on one III–V crystal was worse than predicting none, and so was that between two nitrides or other such compounds on Si or Ge. On Ge, counting a later comparison, six of the seven contacts that were calculated under 0.35 eV measure 0.49 to 0.60. The ordered alloys, InAs, GaSb, AlSb, AlP, BP, BAs, BeTe, CdSe, the polar faces of CdS, compound contacts on any of these but Si and Ge, hole barriers, interface energies and the effect of changing the face are unchecked.", "properties": {"electron barrier": {"bar": "missed, with an error in a change of 0.42 eV, against a bar of 0.40 and 1.50 for predicting no change, once two partly finished cases are counted", "least_change_taken_as_resolved": "0.45 eV"}}, "failed": {"a barrier's change between two contacts on one III–V crystal": "an error in a change of 0.22 eV, against a bar of 0.40 and 0.17 for predicting no change", "a barrier's change between two nitrides or other such compounds on Si or Ge": "an error in a change of 0.36 eV, against a bar of 0.40 and 0.26 for predicting no change"}}, "notes": ["on this polar face the barrier is rough, as the potential's slope in the semiconductor's middle is followed in a straight line to the face", "every interface is clean and at 0 K; the search lets the outer 3 to 4 Å of each crystal mix, which for a reactive metal can take up most or all of the contact, as that may be only 11 Å thick", "the search is short and can miss the lowest arrangement, and the barriers have no image lowering or band bending", "the k-mesh is shifted to leave out the zone's centre, so states at a band's very edge aren't sampled; a negative barrier means that the Fermi level lies in the band, and its size is rough", "VASP supplied the band edges' small steps from the k-mesh to the true extrema, and the spin–orbit shift", "the search could add or remove outer atoms, so the element that meets the contact needn't be the one that usually ends this face"], "caution": "Some of these results are doubtful; see the notes after them.", "electron_barrier_eV": -0.23, "hole_barrier_eV": 1.65, "hse06_band_gap_eV": 1.41, "interface_energy_J_per_m2": -1.14, "interface_energy_with_no_reservoir_J_per_m2": -0.56, "values_are": "means over the cells", "cells_without_a_result": 0, "barrier_standard_error_eV": 0.18, "barrier_standard_error_is": "from these cells' scatter", "chemical_potentials_against_the_elements_eV": {"Cd": -0.76, "Se": -0.76, "Mg": 0.0}, "cells": [{"contact_face": "(0001)", "contact_strains_percent": [0.2, 0.2], "area_angstrom2": 114.5, "formula": "Cd49Mg75Se60", "electron_barrier_eV": -0.33, "hole_barrier_eV": 1.75, "interface_energy_J_per_m2": -1.25, "rough_electron_barrier_at_the_opposite_face_eV": -0.69, "depth_of_the_deepest_atom_whose_bonding_differs_from_the_bulks_angstrom": 4.3, "k_mesh": [4, 4, 1], "largest_force_eV_per_angstrom": 0.054, "relaxation_settled": true, "thickest_mixed_layer_angstrom": 4.7, "contact_atoms": 75, "contact_atoms_over_3.6_angstrom_from_the_semiconductors": 33, "structure_from_the_learned_potential": {"lattice_angstrom": [[8.692, 7.528, 0.0], [-10.865, 3.764, 0.0], [-4.869, -3.009, 42.425]], "species": ["Mg", "Mg", "Mg", "Mg", "Mg", "Mg", "Mg", "Mg", "Mg", "Mg", "Mg", "Mg", "Mg", "Se", "Se", "Mg", "Mg", "Mg", "Mg", "Mg", "Mg", "Mg", "Mg", "Mg", "Se", "Se", "Se", "Se", "Se", "Se", "Se", "Mg", "Cd", "Cd", "Cd", "Cd", "Cd", "Cd", "Cd", "Se", "Se", "Se", "Se", "Se", "Se", "Se", "Cd", "Cd", "Cd", "Cd", "Cd", "Cd", "Cd", "Se", "Se", "Se", "Se", "Se", "Se", "Se", "Cd", "Cd", "Cd", "Cd", "Cd", "Cd", "Cd", "Se", "Se", "Se", "Se", "Se", "Se", "Se", "Cd", "Cd", "Cd", "Cd", "Cd", "Cd", "Cd", "Se", "Se", "Se", "Se", "Se", "Se", "Se", "Cd", "Cd", "Cd", "Cd", "Cd", "Cd", "Cd", "Se", "Se", "Se", "Se", "Se", "Se", "Se", "Cd", "Cd", "Cd", "Cd", "Cd", "Cd", "Cd", "Se", "Se", "Se", "Se", "Se", "Se", "Se", "Mg", "Mg", "Mg", "Mg", "Cd", "Mg", "Mg", "Se", "Se", "Se", "Se", "Se", "Se", "Cd", "Mg", "Cd", "Mg", "Mg", "Mg", "Mg", "Mg", "Cd", "Se", "Mg", "Cd", "Se", "Cd", "Se", "Cd", "Mg", "Mg", "Mg", "Mg", "Mg", "Mg", "Mg", "Mg", "Mg", "Mg", "Mg", "Mg", "Mg", "Mg", "Mg", "Mg", "Mg", "Mg", "Mg", "Mg", "Mg", "Mg", "Mg", "Mg", "Mg", "Mg", "Mg", "Mg", "Mg", "Mg", "Mg", "Mg", "Mg", "Mg", "Mg", "Mg", "Mg", "Mg", "Mg"], "cartesian_positions_angstrom": [[0.931, 9.284, -16.434], [-6.244, 4.473, -16.278], [-1.024, 6.856, -16.094], [-2.897, 4.188, -16.164], [-9.39, 4.988, -16.127], [3.902, 9.041, -16.129], [-1.722, 1.373, -16.093], [5.205, 6.157, -16.06], [2.1, 6.516, -16.071], [0.17, 3.986, -16.042], [3.335, 3.668, -15.99], [-4.213, 7.26, -15.927], [-2.512, 9.775, -15.983], [-0.261, 10.439, -14.492], [-4.608, 5.152, -14.385], [6.449, 7.406, -13.568], [-0.67, 2.579, -13.502], [1.061, 5.33, -13.509], [-2.212, 6.06, -13.398], [1.866, 8.62, -13.443], [-4.098, 2.607, -13.358], [4.535, 4.851, -13.163], [-8.517, 4.774, -12.646], [-1.909, 9.144, -12.847], [4.189, 7.458, -12.204], [2.446, 3.579, -12.07], [-0.066, 7.342, -12.078], [-4.077, 7.748, -11.904], [-2.308, 3.876, -11.844], [-0.159, 0.334, -11.878], [-6.437, 3.406, -11.814], [-4.59, 5.195, -11.389], [4.346, 7.518, -9.547], [2.258, 3.767, -9.385], [0.035, 7.464, -9.375], [-4.274, 7.767, -9.166], [-2.11, 3.746, -9.108], [-0.055, 0.098, -9.183], [-6.634, 3.574, -9.103], [-8.686, 5.05, -8.447], [4.343, 5.089, -8.454], [-4.4, 5.092, -8.632], [-2.033, 8.854, -8.442], [-2.28, 1.24, -8.428], [0.079, 4.989, -8.46], [2.205, 8.624, -8.42], [-8.692, 5.018, -5.757], [4.346, 5.018, -5.757], [-4.346, 5.018, -5.757], [-2.173, 8.782, -5.757], [-2.173, 1.255, -5.757], [0.0, 5.018, -5.757], [2.173, 8.782, -5.757], [-6.519, 3.764, -4.877], [-4.346, 7.528, -4.877], [-2.173, 3.764, -4.877], [0.0, 7.528, -4.877], [0.0, 0.0, -4.877], [2.173, 3.764, -4.877], [4.346, 7.528, -4.877], [-6.519, 3.764, -2.212], [-4.346, 7.528, -2.212], [-2.173, 3.764, -2.212], [0.0, 7.528, -2.212], [0.0, 0.0, -2.212], [2.173, 3.764, -2.212], [4.346, 7.528, -2.212], [-8.692, 5.018, -1.332], [4.346, 5.018, -1.332], [-4.346, 5.018, -1.332], [-2.173, 8.782, -1.332], [-2.173, 1.255, -1.332], [0.0, 5.018, -1.332], [2.173, 8.782, -1.332], [-8.692, 5.018, 1.332], [4.346, 5.018, 1.332], [-4.346, 5.018, 1.332], [-2.173, 8.782, 1.332], [-2.173, 1.255, 1.332], [0.0, 5.018, 1.332], [2.173, 8.782, 1.332], [-6.519, 3.764, 2.212], [-4.346, 7.528, 2.212], [-2.173, 3.764, 2.212], [0.0, 7.528, 2.212], [0.0, 0.0, 2.212], [2.173, 3.764, 2.212], [4.346, 7.528, 2.212], [-6.519, 3.764, 4.877], [-4.346, 7.528, 4.877], [-2.173, 3.764, 4.877], [0.0, 7.528, 4.877], [0.0, 0.0, 4.877], [2.173, 3.764, 4.877], [4.346, 7.528, 4.877], [-8.692, 5.018, 5.757], [4.346, 5.018, 5.757], [-4.346, 5.018, 5.757], [-2.173, 8.782, 5.757], [-2.173, 1.255, 5.757], [0.0, 5.018, 5.757], [2.173, 8.782, 5.757], [-8.684, 4.938, 8.374], [4.277, 5.018, 8.377], [-4.349, 5.011, 8.399], [-2.203, 8.719, 8.387], [-2.198, 1.317, 8.418], [0.045, 4.959, 8.374], [2.178, 8.784, 8.368], [0.009, 7.493, 9.221], [-4.421, 7.555, 9.267], [-2.207, 11.246, 9.291], [4.323, 7.541, 9.328], [2.183, 3.654, 9.356], [-6.504, 3.719, 9.374], [-2.136, 3.842, 9.375], [-0.015, 7.262, 11.732], [-4.651, 7.822, 11.785], [4.034, 8.002, 11.815], [2.154, 3.109, 11.875], [-10.465, 4.111, 11.834], [-1.962, 4.468, 11.902], [-6.146, 3.576, 11.91], [-6.385, 6.076, 12.676], [0.511, 4.883, 12.711], [-2.412, 7.001, 12.641], [-3.769, 2.842, 12.717], [1.727, 8.716, 12.85], [5.58, 6.321, 13.043], [0.3, 1.958, 14.036], [-2.414, 1.082, 14.092], [-0.4, 10.678, 14.346], [-2.266, 8.244, 14.898], [-5.766, 5.361, 15.08], [0.555, 4.685, 15.33], [1.862, 8.084, 15.468], [5.471, 5.835, 15.645], [-4.331, 2.324, 16.181], [2.914, 5.68, 16.168], [1.982, 1.758, 16.251], [8.226, 7.126, 16.219], [-4.386, 7.217, 16.182], [-1.306, 2.508, 16.33], [-0.483, 6.924, 16.268], [-7.02, 3.315, 16.418], [-0.579, 9.959, 18.335], [-2.484, 7.216, 18.278], [2.035, 4.003, 18.513], [-4.324, 4.494, 18.424], [3.884, 6.667, 18.498], [-1.155, 4.3, 18.571], [-2.939, 1.648, 18.644], [-5.681, 7.499, 18.539], [2.568, 9.457, 18.695], [0.181, 1.41, 18.705], [6.994, 6.35, 18.629], [0.68, 6.946, 18.656], [-7.423, 4.961, 18.768], [-2.272, 9.007, 20.986], [-9.157, 4.125, 21.2], [-1.46, 0.626, 21.227], [4.046, 8.436, 21.186], [0.836, 8.754, 21.147], [3.536, 2.987, 21.205], [0.361, 3.249, 21.208], [-2.816, 3.499, 21.164], [-5.992, 3.814, 21.21], [5.384, 5.541, 21.12], [2.21, 5.839, 21.098], [-1.0, 6.108, 21.084], [-4.153, 6.397, 20.988], [7.03, 6.332, 23.734], [0.205, 1.37, 23.822], [-2.992, 1.67, 23.789], [-6.172, 1.991, 23.758], [-0.633, 9.83, 23.69], [2.025, 3.996, 23.784], [-1.155, 4.263, 23.762], [-4.317, 4.544, 23.655], [-7.485, 4.896, 23.826], [3.827, 6.609, 23.723], [0.67, 6.895, 23.691], [-2.445, 7.214, 23.59], [-5.647, 7.496, 23.696]]}, "structure_relaxed_in_r2scan": {"lattice_angstrom": [[8.692, 7.528, 0.0], [-10.865, 3.764, 0.0], [-4.863, -3.032, 42.403]], "species": ["Mg", "Mg", "Mg", "Mg", "Mg", "Mg", "Mg", "Mg", "Mg", "Mg", "Mg", "Mg", "Mg", "Se", "Se", "Mg", "Mg", "Mg", "Mg", "Mg", "Mg", "Mg", "Mg", "Mg", "Se", "Se", "Se", "Se", "Se", "Se", "Se", "Mg", "Cd", "Cd", "Cd", "Cd", "Cd", "Cd", "Cd", "Se", "Se", "Se", "Se", "Se", "Se", "Se", "Cd", "Cd", "Cd", "Cd", "Cd", "Cd", "Cd", "Se", "Se", "Se", "Se", "Se", "Se", "Se", "Cd", "Cd", "Cd", "Cd", "Cd", "Cd", "Cd", "Se", "Se", "Se", "Se", "Se", "Se", "Se", "Cd", "Cd", "Cd", "Cd", "Cd", "Cd", "Cd", "Se", "Se", "Se", "Se", "Se", "Se", "Se", "Cd", "Cd", "Cd", "Cd", "Cd", "Cd", "Cd", "Se", "Se", "Se", "Se", "Se", "Se", "Se", "Cd", "Cd", "Cd", "Cd", "Cd", "Cd", "Cd", "Se", "Se", "Se", "Se", "Se", "Se", "Se", "Mg", "Mg", "Mg", "Mg", "Cd", "Mg", "Mg", "Se", "Se", "Se", "Se", "Se", "Se", "Cd", "Mg", "Cd", "Mg", "Mg", "Mg", "Mg", "Mg", "Cd", "Se", "Mg", "Cd", "Se", "Cd", "Se", "Cd", "Mg", "Mg", "Mg", "Mg", "Mg", "Mg", "Mg", "Mg", "Mg", "Mg", "Mg", "Mg", "Mg", "Mg", "Mg", "Mg", "Mg", "Mg", "Mg", "Mg", "Mg", "Mg", "Mg", "Mg", "Mg", "Mg", "Mg", "Mg", "Mg", "Mg", "Mg", "Mg", "Mg", "Mg", "Mg", "Mg", "Mg", "Mg", "Mg"], "cartesian_positions_angstrom": [[0.932, 9.294, -16.409], [-6.22, 4.465, -16.279], [-1.028, 6.875, -16.105], [-2.91, 4.208, -16.196], [-9.401, 4.992, -16.157], [3.886, 9.053, -16.144], [-1.734, 1.387, -16.137], [5.183, 6.176, -16.09], [2.096, 6.518, -16.092], [0.156, 4.009, -16.087], [3.316, 3.68, -16.009], [-4.212, 7.29, -15.93], [-2.519, 9.813, -16.011], [-0.294, 10.472, -14.501], [-4.579, 5.185, -14.393], [6.472, 7.431, -13.602], [-0.723, 2.623, -13.556], [1.083, 5.276, -13.532], [-2.122, 5.99, -13.41], [1.911, 8.554, -13.469], [-4.088, 2.582, -13.397], [4.549, 4.862, -13.18], [-8.535, 4.764, -12.614], [-1.939, 9.109, -12.879], [4.216, 7.454, -12.2], [2.503, 3.561, -12.054], [-0.061, 7.351, -12.076], [-4.089, 7.733, -11.891], [-2.353, 3.865, -11.81], [-0.146, 0.318, -11.881], [-6.446, 3.421, -11.82], [-4.599, 5.199, -11.438], [4.347, 7.514, -9.542], [2.262, 3.761, -9.396], [0.023, 7.46, -9.395], [-4.281, 7.759, -9.198], [-2.129, 3.755, -9.114], [-0.053, 0.09, -9.21], [-6.626, 3.578, -9.134], [-8.687, 5.043, -8.423], [4.344, 5.084, -8.427], [-4.412, 5.091, -8.59], [-2.041, 8.848, -8.416], [-2.278, 1.24, -8.407], [0.078, 4.981, -8.439], [2.197, 8.622, -8.406], [-8.692, 5.018, -5.757], [4.346, 5.018, -5.757], [-4.346, 5.018, -5.757], [-2.173, 8.782, -5.757], [-2.173, 1.255, -5.757], [0.0, 5.018, -5.757], [2.173, 8.782, -5.757], [-6.519, 3.764, -4.877], [-4.346, 7.528, -4.877], [-2.173, 3.764, -4.877], [0.0, 7.528, -4.877], [0.0, 0.0, -4.877], [2.173, 3.764, -4.877], [4.346, 7.528, -4.877], [-6.519, 3.764, -2.212], [-4.346, 7.528, -2.212], [-2.173, 3.764, -2.212], [0.0, 7.528, -2.212], [0.0, 0.0, -2.212], [2.173, 3.764, -2.212], [4.346, 7.528, -2.212], [-8.692, 5.018, -1.332], [4.346, 5.018, -1.332], [-4.346, 5.018, -1.332], [-2.173, 8.782, -1.332], [-2.173, 1.255, -1.332], [0.0, 5.018, -1.332], [2.173, 8.782, -1.332], [-8.692, 5.018, 1.332], [4.346, 5.018, 1.332], [-4.346, 5.018, 1.332], [-2.173, 8.782, 1.332], [-2.173, 1.255, 1.332], [0.0, 5.018, 1.332], [2.173, 8.782, 1.332], [-6.519, 3.764, 2.212], [-4.346, 7.528, 2.212], [-2.173, 3.764, 2.212], [0.0, 7.528, 2.212], [0.0, 0.0, 2.212], [2.173, 3.764, 2.212], [4.346, 7.528, 2.212], [-6.519, 3.764, 4.877], [-4.346, 7.528, 4.877], [-2.173, 3.764, 4.877], [0.0, 7.528, 4.877], [0.0, 0.0, 4.877], [2.173, 3.764, 4.877], [4.346, 7.528, 4.877], [-8.692, 5.018, 5.757], [4.346, 5.018, 5.757], [-4.346, 5.018, 5.757], [-2.173, 8.782, 5.757], [-2.173, 1.255, 5.757], [0.0, 5.018, 5.757], [2.173, 8.782, 5.757], [-8.692, 4.948, 8.402], [4.272, 5.024, 8.401], [-4.342, 5.013, 8.425], [-2.209, 8.747, 8.409], [-2.174, 1.32, 8.449], [0.05, 4.96, 8.401], [2.169, 8.79, 8.388], [-0.002, 7.501, 9.215], [-4.42, 7.56, 9.259], [-2.196, 11.252, 9.336], [4.324, 7.552, 9.309], [2.187, 3.662, 9.37], [-6.5, 3.725, 9.359], [-2.132, 3.847, 9.385], [-0.042, 7.298, 11.751], [-4.656, 7.816, 11.794], [4.031, 8.013, 11.81], [2.146, 3.112, 11.917], [-10.518, 4.075, 11.954], [-1.932, 4.465, 11.943], [-6.125, 3.566, 11.908], [-6.382, 6.053, 12.635], [0.538, 4.937, 12.685], [-2.428, 6.999, 12.66], [-3.752, 2.836, 12.699], [1.734, 8.742, 12.82], [5.533, 6.298, 12.989], [0.34, 2.006, 14.087], [-2.351, 1.054, 14.033], [-0.381, 10.661, 14.43], [-2.296, 8.31, 14.898], [-5.739, 5.369, 15.041], [0.561, 4.738, 15.326], [1.874, 8.136, 15.454], [5.498, 5.859, 15.61], [-4.287, 2.357, 16.146], [2.943, 5.763, 16.116], [1.971, 1.769, 16.3], [8.128, 7.232, 16.215], [-4.382, 7.224, 16.171], [-1.302, 2.606, 16.315], [-0.461, 7.026, 16.219], [-6.947, 3.333, 16.437], [-0.586, 9.934, 18.257], [-2.478, 7.149, 18.299], [2.012, 3.989, 18.54], [-4.343, 4.466, 18.44], [3.874, 6.631, 18.505], [-1.162, 4.3, 18.607], [-2.935, 1.601, 18.619], [-5.68, 7.466, 18.524], [2.587, 9.443, 18.721], [0.157, 1.375, 18.715], [7.018, 6.284, 18.621], [0.673, 6.926, 18.621], [-7.451, 4.926, 18.801], [-2.274, 8.993, 20.994], [-9.16, 4.104, 21.203], [-1.473, 0.596, 21.201], [4.045, 8.422, 21.188], [0.828, 8.747, 21.121], [3.524, 2.982, 21.209], [0.354, 3.237, 21.211], [-2.818, 3.485, 21.142], [-5.988, 3.794, 21.217], [5.376, 5.54, 21.105], [2.193, 5.83, 21.103], [-0.992, 6.107, 21.09], [-4.151, 6.39, 20.995], [7.028, 6.307, 23.713], [0.196, 1.35, 23.808], [-2.995, 1.67, 23.769], [-6.166, 1.989, 23.743], [-0.625, 9.824, 23.667], [2.023, 4.0, 23.751], [-1.156, 4.261, 23.731], [-4.325, 4.542, 23.639], [-7.486, 4.886, 23.813], [3.829, 6.603, 23.704], [0.668, 6.904, 23.665], [-2.449, 7.207, 23.576], [-5.653, 7.489, 23.653]]}}, {"contact_face": "(0001)", "contact_strains_percent": [3.3, 3.3], "area_angstrom2": 65.4, "formula": "Cd28Mg46Se34", "electron_barrier_eV": -0.48, "hole_barrier_eV": 1.89, "interface_energy_J_per_m2": -1.15, "rough_electron_barrier_at_the_opposite_face_eV": -0.19, "k_mesh": [4, 4, 1], "largest_force_eV_per_angstrom": 0.081, "relaxation_settled": true, "thickest_mixed_layer_angstrom": 4.1, "contact_atoms": 46, "contact_atoms_over_3.6_angstrom_from_the_semiconductors": 23, "structure_from_the_learned_potential": {"lattice_angstrom": [[8.692, 0.0, 0.0], [4.346, 7.528, 0.0], [0.501, -0.081, 44.022]], "species": ["Mg", "Mg", "Mg", "Mg", "Mg", "Mg", "Mg", "Se", "Mg", "Mg", "Mg", "Mg", "Se", "Se", "Se", "Se", "Cd", "Cd", "Cd", "Cd", "Se", "Se", "Se", "Se", "Cd", "Cd", "Cd", "Cd", "Se", "Se", "Se", "Se", "Cd", "Cd", "Cd", "Cd", "Se", "Se", "Se", "Se", "Cd", "Cd", "Cd", "Cd", "Se", "Se", "Se", "Se", "Cd", "Cd", "Cd", "Cd", "Se", "Se", "Se", "Se", "Cd", "Cd", "Cd", "Cd", "Se", "Se", "Se", "Se", "Cd", "Cd", "Mg", "Mg", "Se", "Se", "Se", "Cd", "Mg", "Mg", "Mg", "Mg", "Mg", "Se", "Se", "Cd", "Mg", "Mg", "Mg", "Mg", "Mg", "Mg", "Mg", "Mg", "Mg", "Mg", "Mg", "Mg", "Mg", "Mg", "Mg", "Mg", "Mg", "Mg", "Mg", "Mg", "Mg", "Mg", "Mg", "Mg", "Mg", "Mg", "Mg", "Mg"], "cartesian_positions_angstrom": [[9.034, 1.528, -15.877], [3.364, 2.726, -15.885], [7.228, 7.035, -15.879], [5.722, 0.993, -15.795], [9.349, 4.441, -15.806], [4.535, 5.859, -15.808], [6.535, 3.769, -15.234], [10.875, 6.274, -14.98], [4.388, 2.462, -12.849], [6.455, 6.287, -12.846], [8.727, 2.58, -12.846], [10.868, 6.281, -12.441], [6.521, 3.777, -12.029], [2.231, 3.719, -11.973], [8.711, 0.083, -11.973], [8.624, 7.518, -11.973], [6.522, 3.77, -9.281], [2.193, 3.749, -9.27], [0.007, 0.029, -9.27], [4.322, -0.0, -9.27], [6.504, 1.259, -8.448], [8.704, 5.013, -8.449], [2.172, 1.259, -8.414], [4.352, 5.038, -8.449], [6.519, 1.255, -5.757], [8.692, 5.018, -5.757], [2.173, 1.255, -5.757], [4.346, 5.018, -5.757], [0.0, 0.0, -4.877], [2.173, 3.764, -4.877], [4.346, 0.0, -4.877], [6.519, 3.764, -4.877], [0.0, 0.0, -2.212], [2.173, 3.764, -2.212], [4.346, 0.0, -2.212], [6.519, 3.764, -2.212], [6.519, 1.255, -1.332], [8.692, 5.018, -1.332], [2.173, 1.255, -1.332], [4.346, 5.018, -1.332], [6.519, 1.255, 1.332], [8.692, 5.018, 1.332], [2.173, 1.255, 1.332], [4.346, 5.018, 1.332], [0.0, 0.0, 2.212], [2.173, 3.764, 2.212], [4.346, 0.0, 2.212], [6.519, 3.764, 2.212], [0.0, 0.0, 4.877], [2.173, 3.764, 4.877], [4.346, 0.0, 4.877], [6.519, 3.764, 4.877], [6.519, 1.255, 5.757], [8.692, 5.018, 5.757], [2.173, 1.255, 5.757], [4.346, 5.018, 5.757], [6.559, 1.171, 8.378], [8.619, 4.979, 8.355], [2.184, 1.156, 8.41], [4.332, 5.06, 8.387], [2.159, 3.736, 9.154], [6.453, 3.696, 9.263], [4.39, -0.048, 9.358], [0.018, -0.022, 9.472], [10.14, 4.586, 11.473], [6.752, 3.952, 11.842], [4.616, -0.007, 11.922], [0.169, 0.011, 12.065], [2.418, 1.2, 12.728], [3.985, 5.093, 12.991], [6.769, 1.118, 13.215], [8.484, 5.104, 13.538], [2.294, 3.351, 14.214], [11.187, 6.535, 14.806], [5.814, 4.699, 14.807], [3.399, 0.067, 14.941], [8.0, 2.247, 15.384], [4.103, 2.559, 15.98], [5.382, 7.096, 16.042], [9.183, 4.834, 16.092], [3.035, 4.41, 17.838], [5.892, 2.277, 17.934], [8.098, 0.145, 18.043], [6.617, 5.494, 17.96], [2.642, 1.221, 18.006], [9.551, 6.69, 18.089], [8.809, 3.205, 18.277], [11.395, 6.168, 20.553], [5.78, 7.276, 20.529], [4.549, 0.856, 20.519], [2.095, 2.967, 20.554], [7.613, 1.865, 20.664], [5.166, 4.069, 20.392], [8.288, 5.143, 20.631], [3.322, 4.42, 23.083], [6.4, 5.464, 23.078], [9.536, 6.559, 23.115], [2.682, 1.16, 23.067], [8.257, 0.087, 23.13], [5.765, 2.279, 23.097], [8.902, 3.324, 23.133], [11.382, 6.19, 25.78], [5.792, 7.272, 25.606], [4.555, 0.811, 25.611], [2.084, 2.967, 25.607], [7.649, 1.929, 25.689], [5.2, 4.039, 25.667], [8.248, 5.103, 25.679]]}, "structure_relaxed_in_r2scan": {"lattice_angstrom": [[8.692, 0.0, 0.0], [4.346, 7.528, 0.0], [0.469, 0.002, 44.007]], "species": ["Mg", "Mg", "Mg", "Mg", "Mg", "Mg", "Mg", "Se", "Mg", "Mg", "Mg", "Mg", "Se", "Se", "Se", "Se", "Cd", "Cd", "Cd", "Cd", "Se", "Se", "Se", "Se", "Cd", "Cd", "Cd", "Cd", "Se", "Se", "Se", "Se", "Cd", "Cd", "Cd", "Cd", "Se", "Se", "Se", "Se", "Cd", "Cd", "Cd", "Cd", "Se", "Se", "Se", "Se", "Cd", "Cd", "Cd", "Cd", "Se", "Se", "Se", "Se", "Cd", "Cd", "Cd", "Cd", "Se", "Se", "Se", "Se", "Cd", "Cd", "Mg", "Mg", "Se", "Se", "Se", "Cd", "Mg", "Mg", "Mg", "Mg", "Mg", "Se", "Se", "Cd", "Mg", "Mg", "Mg", "Mg", "Mg", "Mg", "Mg", "Mg", "Mg", "Mg", "Mg", "Mg", "Mg", "Mg", "Mg", "Mg", "Mg", "Mg", "Mg", "Mg", "Mg", "Mg", "Mg", "Mg", "Mg", "Mg", "Mg", "Mg"], "cartesian_positions_angstrom": [[9.031, 1.533, -15.864], [3.328, 2.717, -15.874], [7.223, 7.032, -15.864], [5.74, 0.994, -15.839], [9.36, 4.451, -15.824], [4.515, 5.897, -15.814], [6.543, 3.796, -15.33], [10.86, 6.29, -14.939], [4.382, 2.465, -12.845], [6.448, 6.264, -12.857], [8.73, 2.575, -12.866], [10.864, 6.285, -12.404], [6.525, 3.762, -11.999], [2.224, 3.726, -11.949], [8.713, 0.073, -11.953], [8.618, 7.517, -11.955], [6.525, 3.767, -9.307], [2.194, 3.752, -9.287], [0.013, 0.029, -9.292], [4.323, 0.003, -9.291], [6.507, 1.256, -8.423], [8.702, 5.014, -8.424], [2.174, 1.261, -8.392], [4.357, 5.036, -8.422], [6.519, 1.255, -5.757], [8.692, 5.018, -5.757], [2.173, 1.255, -5.757], [4.346, 5.018, -5.757], [0.0, 0.0, -4.877], [2.173, 3.764, -4.877], [4.346, 0.0, -4.877], [6.519, 3.764, -4.877], [0.0, 0.0, -2.212], [2.173, 3.764, -2.212], [4.346, 0.0, -2.212], [6.519, 3.764, -2.212], [6.519, 1.255, -1.332], [8.692, 5.018, -1.332], [2.173, 1.255, -1.332], [4.346, 5.018, -1.332], [6.519, 1.255, 1.332], [8.692, 5.018, 1.332], [2.173, 1.255, 1.332], [4.346, 5.018, 1.332], [0.0, 0.0, 2.212], [2.173, 3.764, 2.212], [4.346, 0.0, 2.212], [6.519, 3.764, 2.212], [0.0, 0.0, 4.877], [2.173, 3.764, 4.877], [4.346, 0.0, 4.877], [6.519, 3.764, 4.877], [6.519, 1.255, 5.757], [8.692, 5.018, 5.757], [2.173, 1.255, 5.757], [4.346, 5.018, 5.757], [6.558, 1.184, 8.407], [8.626, 4.987, 8.386], [2.194, 1.155, 8.444], [4.358, 5.054, 8.414], [2.17, 3.736, 9.105], [6.476, 3.701, 9.279], [4.401, -0.047, 9.369], [0.02, -0.023, 9.455], [10.181, 4.448, 11.514], [6.708, 3.888, 11.94], [4.6, 0.026, 11.963], [0.174, -0.003, 12.074], [2.38, 1.262, 12.668], [4.053, 5.07, 12.989], [6.781, 1.117, 13.216], [8.506, 5.156, 13.5], [2.307, 3.378, 14.206], [11.171, 6.504, 14.801], [5.896, 4.69, 14.832], [3.349, 0.053, 14.89], [8.008, 2.156, 15.424], [4.069, 2.467, 15.966], [5.3, 7.116, 15.961], [9.148, 4.802, 16.102], [3.065, 4.369, 17.852], [5.871, 2.267, 17.944], [8.135, 0.105, 18.084], [6.574, 5.507, 17.96], [2.647, 1.214, 18.029], [9.542, 6.664, 18.114], [8.813, 3.186, 18.307], [11.373, 6.172, 20.582], [5.755, 7.276, 20.521], [4.559, 0.867, 20.534], [2.087, 2.98, 20.577], [7.613, 1.879, 20.669], [5.17, 4.084, 20.404], [8.289, 5.138, 20.636], [3.329, 4.404, 23.078], [6.403, 5.455, 23.068], [9.54, 6.545, 23.11], [2.671, 1.161, 23.064], [8.265, 0.09, 23.116], [5.776, 2.288, 23.077], [8.896, 3.331, 23.11], [11.38, 6.213, 25.72], [5.771, 7.334, 25.609], [4.544, 0.834, 25.57], [2.053, 3.016, 25.579], [7.662, 1.952, 25.639], [5.172, 4.1, 25.64], [8.224, 5.143, 25.672]]}}, {"contact_face": "(0001)", "contact_strains_percent": [0.2, 0.2], "area_angstrom2": 114.5, "formula": "Cd49Mg87Se60", "electron_barrier_eV": 0.12, "hole_barrier_eV": 1.3, "interface_energy_J_per_m2": -1.04, "rough_electron_barrier_at_the_opposite_face_eV": -0.82, "depth_of_the_deepest_atom_whose_bonding_differs_from_the_bulks_angstrom": 4.2, "k_mesh": [4, 4, 1], "largest_force_eV_per_angstrom": 0.104, "relaxation_settled": true, "thickest_mixed_layer_angstrom": 4.5, "contact_atoms": 87, "contact_atoms_over_3.6_angstrom_from_the_semiconductors": 48, "structure_from_the_learned_potential": {"lattice_angstrom": [[8.692, 7.528, 0.0], [-10.865, 3.764, 0.0], [0.845, -5.22, 44.605]], "species": ["Mg", "Mg", "Mg", "Mg", "Mg", "Mg", "Mg", "Mg", "Mg", "Mg", "Mg", "Mg", "Mg", "Se", "Se", "Mg", "Mg", "Mg", "Mg", "Mg", "Mg", "Mg", "Mg", "Mg", "Se", "Se", "Se", "Se", "Se", "Se", "Se", "Mg", "Cd", "Cd", "Cd", "Cd", "Cd", "Cd", "Cd", "Se", "Se", "Se", "Se", "Se", "Se", "Se", "Cd", "Cd", "Cd", "Cd", "Cd", "Cd", "Cd", "Se", "Se", "Se", "Se", "Se", "Se", "Se", "Cd", "Cd", "Cd", "Cd", "Cd", "Cd", "Cd", "Se", "Se", "Se", "Se", "Se", "Se", "Se", "Cd", "Cd", "Cd", "Cd", "Cd", "Cd", "Cd", "Se", "Se", "Se", "Se", "Se", "Se", "Se", "Cd", "Cd", "Cd", "Cd", "Cd", "Cd", "Cd", "Se", "Se", "Se", "Se", "Se", "Se", "Se", "Cd", "Cd", "Cd", "Cd", "Cd", "Cd", "Cd", "Se", "Se", "Se", "Se", "Se", "Se", "Se", "Cd", "Cd", "Cd", "Mg", "Mg", "Mg", "Se", "Se", "Cd", "Se", "Se", "Se", "Mg", "Cd", "Mg", "Se", "Mg", "Mg", "Mg", "Mg", "Mg", "Mg", "Se", "Mg", "Cd", "Se", "Se", "Cd", "Mg", "Mg", "Mg", "Mg", "Mg", "Mg", "Mg", "Mg", "Mg", "Mg", "Mg", "Mg", "Mg", "Mg", "Mg", "Mg", "Mg", "Mg", "Mg", "Mg", "Mg", "Mg", "Mg", "Mg", "Mg", "Mg", "Mg", "Mg", "Mg", "Mg", "Mg", "Mg", "Mg", "Mg", "Mg", "Mg", "Mg", "Mg", "Mg", "Mg", "Mg", "Mg", "Mg", "Mg", "Mg", "Mg", "Mg", "Mg", "Mg", "Mg", "Mg", "Mg"], "cartesian_positions_angstrom": [[3.145, 5.579, -16.425], [3.31, 8.79, -16.39], [-2.553, 5.89, -16.224], [0.01, 3.874, -16.106], [-8.232, 3.162, -16.136], [-2.378, 8.994, -16.09], [-5.272, 4.531, -16.156], [0.235, 7.313, -16.105], [-2.748, 2.715, -16.019], [-7.941, 6.156, -15.982], [5.799, 7.063, -15.948], [-5.203, 7.672, -15.955], [-0.016, 0.851, -15.882], [1.304, 5.463, -14.581], [1.556, 9.008, -14.471], [-3.859, 9.534, -13.523], [-0.838, 9.297, -13.472], [-4.844, 2.688, -13.6], [-5.961, 5.938, -13.404], [-1.865, 1.467, -13.314], [3.767, 5.385, -13.411], [-2.457, 6.357, -13.229], [-8.967, 5.074, -13.182], [0.361, 4.876, -12.244], [-2.04, 3.866, -12.134], [4.38, 7.76, -12.139], [-2.229, 11.197, -12.05], [-4.438, 7.515, -11.997], [-6.65, 3.812, -11.917], [2.526, 3.54, -11.854], [-0.306, 7.373, -11.679], [1.96, 8.678, -11.503], [-2.148, 3.768, -9.444], [4.489, 7.524, -9.408], [-2.187, 11.318, -9.344], [-4.359, 7.508, -9.309], [-6.467, 3.908, -9.223], [2.295, 3.724, -9.171], [-0.161, 7.479, -8.949], [-8.708, 4.981, -8.42], [4.401, 5.08, -8.444], [-4.255, 5.028, -8.448], [-2.276, 8.855, -8.404], [-2.147, 1.312, -8.475], [0.04, 4.929, -8.455], [2.179, 8.778, -8.697], [-8.692, 5.018, -5.757], [4.346, 5.018, -5.757], [-4.346, 5.018, -5.757], [-2.173, 8.782, -5.757], [-2.173, 1.255, -5.757], [0.0, 5.018, -5.757], [2.173, 8.782, -5.757], [-6.519, 3.764, -4.877], [-4.346, 7.528, -4.877], [-2.173, 3.764, -4.877], [0.0, 7.528, -4.877], [0.0, 0.0, -4.877], [2.173, 3.764, -4.877], [4.346, 7.528, -4.877], [-6.519, 3.764, -2.212], [-4.346, 7.528, -2.212], [-2.173, 3.764, -2.212], [0.0, 7.528, -2.212], [0.0, 0.0, -2.212], [2.173, 3.764, -2.212], [4.346, 7.528, -2.212], [-8.692, 5.018, -1.332], [4.346, 5.018, -1.332], [-4.346, 5.018, -1.332], [-2.173, 8.782, -1.332], [-2.173, 1.255, -1.332], [0.0, 5.018, -1.332], [2.173, 8.782, -1.332], [-8.692, 5.018, 1.332], [4.346, 5.018, 1.332], [-4.346, 5.018, 1.332], [-2.173, 8.782, 1.332], [-2.173, 1.255, 1.332], [0.0, 5.018, 1.332], [2.173, 8.782, 1.332], [-6.519, 3.764, 2.212], [-4.346, 7.528, 2.212], [-2.173, 3.764, 2.212], [0.0, 7.528, 2.212], [0.0, 0.0, 2.212], [2.173, 3.764, 2.212], [4.346, 7.528, 2.212], [-6.519, 3.764, 4.877], [-4.346, 7.528, 4.877], [-2.173, 3.764, 4.877], [0.0, 7.528, 4.877], [0.0, 0.0, 4.877], [2.173, 3.764, 4.877], [4.346, 7.528, 4.877], [-8.692, 5.018, 5.757], [4.346, 5.018, 5.757], [-4.346, 5.018, 5.757], [-2.173, 8.782, 5.757], [-2.173, 1.255, 5.757], [0.0, 5.018, 5.757], [2.173, 8.782, 5.757], [-8.754, 5.047, 8.411], [4.498, 5.04, 8.485], [-4.39, 5.188, 8.348], [-2.31, 8.612, 8.36], [-2.244, 1.15, 8.41], [0.088, 5.018, 8.398], [2.27, 8.869, 8.392], [-2.178, 3.764, 8.969], [0.048, 7.585, 9.172], [-2.206, 11.167, 9.24], [-6.512, 3.848, 9.304], [-4.322, 7.473, 9.582], [2.217, 3.774, 9.364], [4.267, 7.575, 9.57], [-0.489, 8.452, 11.539], [-2.503, 3.901, 11.524], [-5.376, 3.882, 11.682], [8.082, 7.255, 11.71], [1.764, 3.462, 11.843], [3.853, 7.484, 12.23], [5.936, 5.885, 12.417], [-0.47, 2.262, 12.36], [-2.622, 6.583, 12.608], [1.865, 9.379, 12.878], [-7.336, 5.964, 13.299], [2.085, 5.63, 13.275], [-5.21, 7.408, 13.675], [-1.74, 9.237, 13.832], [-3.754, 4.052, 14.184], [-3.583, 1.345, 14.349], [-0.008, 6.556, 14.326], [-7.862, 3.74, 14.546], [6.412, 6.692, 14.837], [-1.006, 2.129, 14.862], [2.612, 3.897, 15.197], [2.724, 8.841, 15.394], [-1.508, 4.625, 15.4], [-2.805, 7.028, 15.621], [-1.823, 11.164, 15.935], [4.967, 4.878, 16.102], [-5.545, 4.006, 16.094], [-0.209, 8.706, 16.187], [1.186, 2.121, 17.708], [4.156, 6.78, 17.975], [-1.616, 0.668, 18.008], [-3.893, 8.764, 18.044], [-4.325, 2.369, 18.042], [-1.5, 3.844, 18.026], [1.317, 5.234, 18.14], [-7.154, 4.09, 18.162], [-4.184, 5.583, 18.168], [3.912, 3.507, 18.202], [1.578, 8.349, 18.296], [-1.315, 7.016, 18.324], [-1.12, 10.177, 18.479], [2.378, 6.755, 20.745], [-0.503, 5.346, 20.735], [-3.327, 3.916, 20.64], [-6.159, 2.471, 20.689], [-0.306, 8.531, 20.883], [-3.172, 7.131, 20.794], [-5.994, 5.656, 20.676], [-8.845, 4.261, 20.781], [-3.029, 10.297, 20.77], [5.031, 5.083, 20.644], [2.154, 3.621, 20.729], [-0.626, 2.177, 20.603], [5.204, 8.261, 20.647], [4.206, 6.732, 23.27], [1.34, 5.282, 23.324], [-1.497, 3.821, 23.296], [-4.322, 2.393, 23.285], [1.534, 8.456, 23.354], [-1.322, 7.002, 23.405], [-4.142, 5.562, 23.309], [-7.001, 4.109, 23.278], [-1.158, 10.18, 23.366], [-3.992, 8.749, 23.327], [4.028, 3.548, 23.251], [1.167, 2.095, 23.291], [7.043, 8.178, 23.291], [2.377, 6.797, 25.924], [-0.507, 5.356, 25.957], [-3.359, 3.934, 25.964], [-6.16, 2.422, 25.883], [-0.285, 8.518, 26.012], [-3.163, 7.121, 26.0], [-5.98, 5.677, 25.793], [-8.869, 4.208, 25.842], [-3.0, 10.303, 25.928], [5.049, 5.14, 25.824], [2.178, 3.625, 25.838], [-0.653, 2.203, 25.881], [5.195, 8.31, 25.857]]}, "structure_relaxed_in_r2scan": {"lattice_angstrom": [[8.692, 7.528, 0.0], [-10.865, 3.764, 0.0], [0.85, -5.221, 44.575]], "species": ["Mg", "Mg", "Mg", "Mg", "Mg", "Mg", "Mg", "Mg", "Mg", "Mg", "Mg", "Mg", "Mg", "Se", "Se", "Mg", "Mg", "Mg", "Mg", "Mg", "Mg", "Mg", "Mg", "Mg", "Se", "Se", "Se", "Se", "Se", "Se", "Se", "Mg", "Cd", "Cd", "Cd", "Cd", "Cd", "Cd", "Cd", "Se", "Se", "Se", "Se", "Se", "Se", "Se", "Cd", "Cd", "Cd", "Cd", "Cd", "Cd", "Cd", "Se", "Se", "Se", "Se", "Se", "Se", "Se", "Cd", "Cd", "Cd", "Cd", "Cd", "Cd", "Cd", "Se", "Se", "Se", "Se", "Se", "Se", "Se", "Cd", "Cd", "Cd", "Cd", "Cd", "Cd", "Cd", "Se", "Se", "Se", "Se", "Se", "Se", "Se", "Cd", "Cd", "Cd", "Cd", "Cd", "Cd", "Cd", "Se", "Se", "Se", "Se", "Se", "Se", "Se", "Cd", "Cd", "Cd", "Cd", "Cd", "Cd", "Cd", "Se", "Se", "Se", "Se", "Se", "Se", "Se", "Cd", "Cd", "Cd", "Mg", "Mg", "Mg", "Se", "Se", "Cd", "Se", "Se", "Se", "Mg", "Cd", "Mg", "Se", "Mg", "Mg", "Mg", "Mg", "Mg", "Mg", "Se", "Mg", "Cd", "Se", "Se", "Cd", "Mg", "Mg", "Mg", "Mg", "Mg", "Mg", "Mg", "Mg", "Mg", "Mg", "Mg", "Mg", "Mg", "Mg", "Mg", "Mg", "Mg", "Mg", "Mg", "Mg", "Mg", "Mg", "Mg", "Mg", "Mg", "Mg", "Mg", "Mg", "Mg", "Mg", "Mg", "Mg", "Mg", "Mg", "Mg", "Mg", "Mg", "Mg", "Mg", "Mg", "Mg", "Mg", "Mg", "Mg", "Mg", "Mg", "Mg", "Mg", "Mg", "Mg", "Mg", "Mg"], "cartesian_positions_angstrom": [[3.155, 5.569, -16.415], [3.309, 8.783, -16.372], [-2.542, 5.871, -16.218], [0.014, 3.9, -16.105], [-8.235, 3.162, -16.159], [-2.38, 9.012, -16.118], [-5.286, 4.51, -16.171], [0.253, 7.321, -16.121], [-2.729, 2.702, -16.05], [-7.953, 6.156, -16.021], [5.815, 7.062, -15.958], [-5.197, 7.656, -16.01], [-0.014, 0.879, -15.932], [1.328, 5.496, -14.581], [1.546, 9.053, -14.471], [-3.848, 9.532, -13.552], [-0.878, 9.25, -13.505], [-4.763, 2.757, -13.598], [-5.949, 5.914, -13.468], [-1.816, 1.472, -13.364], [3.802, 5.346, -13.386], [-2.506, 6.36, -13.275], [-8.965, 5.079, -13.205], [0.333, 4.87, -12.277], [-2.064, 3.859, -12.128], [4.342, 7.737, -12.118], [-2.198, 11.197, -12.044], [-4.486, 7.53, -12.007], [-6.624, 3.804, -11.896], [2.476, 3.543, -11.843], [-0.289, 7.366, -11.685], [1.961, 8.688, -11.589], [-2.153, 3.758, -9.451], [4.46, 7.529, -9.423], [-2.182, 11.317, -9.357], [-4.363, 7.509, -9.337], [-6.466, 3.896, -9.228], [2.297, 3.726, -9.187], [-0.147, 7.482, -8.984], [-8.707, 4.982, -8.396], [4.404, 5.082, -8.418], [-4.254, 5.031, -8.424], [-2.272, 8.846, -8.39], [-2.154, 1.297, -8.455], [0.035, 4.929, -8.429], [2.174, 8.781, -8.628], [-8.692, 5.018, -5.757], [4.346, 5.018, -5.757], [-4.346, 5.018, -5.757], [-2.173, 8.782, -5.757], [-2.173, 1.255, -5.757], [0.0, 5.018, -5.757], [2.173, 8.782, -5.757], [-6.519, 3.764, -4.877], [-4.346, 7.528, -4.877], [-2.173, 3.764, -4.877], [0.0, 7.528, -4.877], [0.0, 0.0, -4.877], [2.173, 3.764, -4.877], [4.346, 7.528, -4.877], [-6.519, 3.764, -2.212], [-4.346, 7.528, -2.212], [-2.173, 3.764, -2.212], [0.0, 7.528, -2.212], [0.0, 0.0, -2.212], [2.173, 3.764, -2.212], [4.346, 7.528, -2.212], [-8.692, 5.018, -1.332], [4.346, 5.018, -1.332], [-4.346, 5.018, -1.332], [-2.173, 8.782, -1.332], [-2.173, 1.255, -1.332], [0.0, 5.018, -1.332], [2.173, 8.782, -1.332], [-8.692, 5.018, 1.332], [4.346, 5.018, 1.332], [-4.346, 5.018, 1.332], [-2.173, 8.782, 1.332], [-2.173, 1.255, 1.332], [0.0, 5.018, 1.332], [2.173, 8.782, 1.332], [-6.519, 3.764, 2.212], [-4.346, 7.528, 2.212], [-2.173, 3.764, 2.212], [0.0, 7.528, 2.212], [0.0, 0.0, 2.212], [2.173, 3.764, 2.212], [4.346, 7.528, 2.212], [-6.519, 3.764, 4.877], [-4.346, 7.528, 4.877], [-2.173, 3.764, 4.877], [0.0, 7.528, 4.877], [0.0, 0.0, 4.877], [2.173, 3.764, 4.877], [4.346, 7.528, 4.877], [-8.692, 5.018, 5.757], [4.346, 5.018, 5.757], [-4.346, 5.018, 5.757], [-2.173, 8.782, 5.757], [-2.173, 1.255, 5.757], [0.0, 5.018, 5.757], [2.173, 8.782, 5.757], [-8.756, 5.047, 8.435], [4.469, 5.044, 8.509], [-4.415, 5.181, 8.37], [-2.317, 8.627, 8.388], [-2.267, 1.161, 8.441], [0.052, 5.012, 8.425], [2.247, 8.865, 8.412], [-2.213, 3.765, 8.967], [0.024, 7.581, 9.17], [-2.221, 11.185, 9.213], [-6.528, 3.839, 9.294], [-4.352, 7.484, 9.572], [2.198, 3.781, 9.366], [4.25, 7.561, 9.553], [-0.49, 8.444, 11.574], [-2.386, 4.064, 11.553], [-5.347, 3.841, 11.701], [8.142, 7.261, 11.713], [1.776, 3.494, 11.88], [3.872, 7.492, 12.267], [5.977, 5.948, 12.431], [-0.446, 2.275, 12.335], [-2.527, 6.594, 12.668], [1.857, 9.311, 12.834], [-7.311, 5.935, 13.243], [2.176, 5.606, 13.384], [-5.188, 7.4, 13.532], [-1.744, 9.285, 13.854], [-3.788, 4.07, 14.162], [-3.604, 1.37, 14.352], [-0.006, 6.5, 14.248], [-7.883, 3.721, 14.475], [6.398, 6.736, 14.873], [-1.007, 2.142, 14.825], [2.674, 3.796, 15.235], [2.688, 8.828, 15.384], [-1.536, 4.62, 15.417], [-2.855, 7.04, 15.625], [-1.801, 11.247, 15.924], [5.125, 4.749, 16.09], [-5.617, 3.987, 16.054], [-0.244, 8.658, 16.172], [1.174, 2.124, 17.786], [4.164, 6.758, 18.001], [-1.622, 0.657, 18.05], [-3.894, 8.781, 18.136], [-4.341, 2.367, 18.045], [-1.52, 3.849, 18.048], [1.329, 5.242, 18.131], [-7.133, 4.129, 18.193], [-4.204, 5.563, 18.216], [3.941, 3.513, 18.228], [1.565, 8.343, 18.282], [-1.332, 6.997, 18.329], [-1.106, 10.185, 18.464], [2.371, 6.761, 20.742], [-0.5, 5.343, 20.733], [-3.319, 3.901, 20.659], [-6.159, 2.466, 20.703], [-0.312, 8.523, 20.878], [-3.163, 7.131, 20.801], [-5.98, 5.662, 20.705], [-8.84, 4.25, 20.781], [-3.021, 10.304, 20.78], [5.037, 5.103, 20.682], [2.148, 3.615, 20.734], [-0.656, 2.175, 20.634], [5.198, 8.25, 20.675], [4.196, 6.735, 23.27], [1.337, 5.279, 23.312], [-1.492, 3.816, 23.292], [-4.313, 2.386, 23.279], [1.532, 8.448, 23.343], [-1.32, 7.0, 23.39], [-4.146, 5.552, 23.286], [-6.994, 4.102, 23.268], [-1.16, 10.178, 23.352], [-3.999, 8.744, 23.318], [4.022, 3.539, 23.242], [1.156, 2.072, 23.281], [7.023, 8.17, 23.29], [2.382, 6.788, 25.895], [-0.493, 5.364, 25.92], [-3.346, 3.941, 25.904], [-6.146, 2.418, 25.842], [-0.287, 8.529, 25.97], [-3.156, 7.115, 25.968], [-5.969, 5.674, 25.781], [-8.86, 4.195, 25.823], [-2.994, 10.291, 25.884], [5.047, 5.127, 25.808], [2.188, 3.622, 25.818], [-0.638, 2.202, 25.868], [5.196, 8.313, 25.847]]}}], "notes_on_the_results": {"notes": ["in cells 1, 2 and 3 the two interfaces together are rich in the semiconductor's anions, as the search could choose among a face's endings and add atoms; a real contact with fewer to draw on could have another barrier", "at electron barriers under 0.16 eV the Fermi level is inside r²SCAN's own conduction band, whose electrons may hold the barrier up", "in all of its cells the two crystals have mixed, so the interface isn't abrupt: the barrier there is that of the mixed layer found, and not of the contact's own crystal and face, and the interface energy includes the heat of that reaction, as far as this thin cell and short search let it go", "the search could add or remove atoms at the chemical potentials given, as if from a reservoir, and the interface energy includes what that gained; had the two crystals been their only source, with pure elements left over, the same cells would give −0.56 J/m², or less if those elements reacted in turn", "the calculated gap is 0.2 to 0.4 eV narrower than the measured one"]}, "run_times": ["structure search with the learned potential PET-MAD, 3 runs (108 to 196 atoms): 498 to 943 s each on 16 vCPUs (AMD EPYC).", "r²SCAN relaxation in our DFT code, 2 runs (108 to 184 atoms): 118 to 382 s each on 16 vCPUs (AMD EPYC, Intel Xeon).", "r²SCAN single point in our DFT code (184 atoms): 776 s on 60 vCPUs (AMD EPYC).", "r²SCAN single point in our DFT code (108 atoms): 546 s on 16 vCPUs (Intel Xeon).", "r²SCAN relaxation in our DFT code (196 atoms): 200 s on 60 vCPUs (AMD EPYC).", "r²SCAN single point in our DFT code (196 atoms): 400 s on 60 vCPUs (AMD EPYC)."]}